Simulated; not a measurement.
{"fragment": "SiH3N(CH3)2", "formula": "SiC2H9N", "covered_by": "CH3O*, 6 in the cell, or 3.9 a nm²", "face": "NbSi₂(10-12)", "about": "Part of a network of reactions for the thermal atomic layer deposition of NbSi2 on itself. The slab was cut from the crystal at rev-vdW-DF2's lattice (a = 4.810, c = 6.607 Å), and is 7.6 Å thick, with its lowest 52% of atoms held and Si outermost. In rev-vdW-DF2 it had the lowest surface energy, by only 1 to 3%, of 24 endings of 6 low-index faces that aren't polar, each in its smallest cell, at chemical potentials midway between those of the film's equilibria with its two neighbouring solids. In rev-vdW-DF2's tests of this slab with Cl, CO and an adatom, a finer k-mesh than the energies' moved an energy of adsorption by up to 0.006 eV (0.5%), a wider cell (where the site was the same) by 0.01 eV (1.0%), and more held layers by 0.03 eV (2.5%), where the percentages are of those energies' mean size.", "method": "Plane-wave PAW DFT in our DFT code. rev-vdW-DF2 made the structures and vibrations, from starts that learned potentials proposed, and r²SCAN+rVV10, optB88-vdW and RPBE are single points on those structures. optB88-vdW is close kin to rev-vdW-DF2, so their agreement shows little. RPBE has no dispersion, so it binds large fragments too weakly, to the slab and to each other. A star marks what is adsorbed. Energies are electronic, with no zero-point energy unless they say so. PET-MAD ran with D3 dispersion. The slab is Nb27Si60, with its lowest 45 atoms held, in a cell of 1.53 nm² by 27.5 Å, with a dipole correction. Its k-mesh is 2×2 shifted for structures and 3×3 shifted for energies, which are extrapolated from a Gaussian smearing of 0.2 eV. Each energy had a search for lower electronic states. rev-vdW-DF2's also tested for a magnet, and the other methods have spin only where it found one. In a bond or a structure the slab's atoms are marked (s) and the layer's (l), and z is from the slab's highest atom under the layer alone. Atoms count as bonded within 1.22 times the sum of their covalent radii plus 0.1 Å, and hollows of different stacking aren't told apart. Wavenumbers are with the slab held still, so by the reduced mass the stretch of a bond to one of its atoms is too low, by up to about half where that atom is much the lighter. The layer is held still too, so the stretch of a heavy atom's bond to one of its light atoms can be several times too low. The layer's copies are spectators, and whatever the equation names is added to them. Every structure has that same count, which stay whole on the slab but are arranged anew, and its energy is taken against the layer alone, as its own search arranged it, which needn't be the lowest way. What is added can squeeze the spectators into the rest of a small cell, which can cost more than on a wide face at this coverage. Only a metal atom that is added, bare or in a complex, may bond to spectators, and not if one of its ligands is their like. Any other bond to one counts as another species, and so as another step. Whether such a layer would form, or last at a process's temperature, isn't tested here.", "the_layer_alone_in_rev-vdW-DF2": {"copies_by_their_bonds": {"O to 1 Nb and 1 Si": 6}}, "known_errors": ["Against 9 binding energies of H, O and small molecules on Ru, Rh and Ir, derived from measurements, the mean absolute error was 0.33 eV (29% of the mean size) in rev-vdW-DF2, 0.49 (43%) in r²SCAN+rVV10, 0.33 (29%) in optB88-vdW and 0.29 (25%) in RPBE. In rev-vdW-DF2, all of them were too strong. RPBE's error is mostly that of NH₃ and two alkanes, which it binds too weakly or not at all. In rev-vdW-DF2, 7 differences between them of over 0.2 eV (0.61 on average) were 25% off, and 100% had the right sign. So rev-vdW-DF2 missed our pass mark (0.2 eV and 25%, with differences under 50% off and 85% right in sign). Trends between faces are barely tested. No measured case had a halogen, a precursor or a large ligand, or was on Mo or a compound.", "That check is of clean faces. Among spectators only two values were checked, water's binding among O on Ru and CO's barrier to burning among O on Rh (with 0.44 of a layer, against the measured 0.5), and the mean absolute error was 0.18 eV (20% of the mean size) in rev-vdW-DF2, 0.33 (37%) in r²SCAN+rVV10, 0.18 (21%) in optB88-vdW and 0.27 (30%) in RPBE. These are too few for a pass.", "A lower arrangement may exist. A fragment that is no step's reactant has seldom had such a start.", "Of 161 random states and tops on covered faces, a search twice as long from another seed found one lower by over 0.1 eV for 29 (18%), by 1.12 eV at most, and only a higher one for 25. It found one for 1 of the 2 that had none.", "In 14 random cases with no spin in the narrower cells, VASP's r²SCAN+rVV10 gave the saddles' heights over their two ends within 0.008 eV of this program's on average (1.0% of their mean size), and 0.04 eV at worst."], "search": "The learned potential PET-MAD relaxed 56 starts, and then 32 changes to the lowest. The starts brought the free molecule down onto the layer or into a hole in it, or took its poses from the clean face, so a lower form may lie behind a barrier. Another learned potential relaxed the lowest again. DFT relaxed 6 of the proposed structures.", "reaction": "SiH3N(CH3)2(g) → SiH3N(CH3)2*", "its_energy_eV": {"covered": {"rev-vdW-DF2": -1.19, "r²SCAN+rVV10": -1.14, "optB88-vdW": -1.2, "RPBE": -0.01, "range": "1.19 eV, 134% of their mean size (0.06 eV without RPBE)", "signs": "too near zero to tell"}, "clean": {"rev-vdW-DF2": -1.71, "r²SCAN+rVV10": -1.84, "optB88-vdW": -1.52, "RPBE": -0.55}}, "rise_from_the_clean_face_eV": {"rev-vdW-DF2": 0.52, "r²SCAN+rVV10": 0.69, "optB88-vdW": 0.32, "RPBE": 0.54, "range": "0.37 eV, 71% of their mean size (0.37 eV without RPBE)", "signs": "agree"}, "entrance": "PET-MAD pressed the molecule through the layer onto the slab and lifted it off in several ways, and DFT relaxed only the highest point of the lowest one or two, with the height of its centre held and springs that keep its bonds from stretching far, which can raise it. A point whose layer then moved by over 0.8 Å is passed over, so the easiest way in may be lower. It lay 3.4 Å from the slab, and at -0.29 eV against the free molecule in rev-vdW-DF2. So no clear barrier over the gas was seen, but the potential may hide one further in. The layer moved by up to 0.5 Å in that relaxation, so a point further in may lie higher.", "in_rev-vdW-DF2": {"bonded": "N to 1 Si; Si to 1 Nb and 1 Si; H to 1 Nb", "bonded_on_the_clean_face": "N to 1 Si; Si to 2 Nb and 1 Si; H to 1 Nb (×2)", "bonds_to_the_slab_Å": {"N5–Si(s)": [1.99], "Si10–Nb(s)": [2.6], "Si10–Si(s)": [2.75], "H13–Nb(s)": [1.87]}, "own_bonds_Å": {"C1–N5": 1.48, "N5–C6": 1.48, "N5–Si10": 1.9, "Si10–H11": 1.51, "Si10–H12": 1.5, "Si10–H13": 1.9}, "bader_charge_e": -0.7, "bader_charges_e": {"C1": 0.29, "N5": -1.49, "C6": 0.27, "Si10": 1.83}, "work_function_eV": {"the_layer_alone": 3.12, "with_it": 3.35}, "wavenumbers_cm-1": "96 114 141 197 209 243 263 294 311 354 450 466 513 550 671 749 844 888 922 1014 1072 1105 1144 1209 1380 1409 1418 1423 1441 1448 1485 2065 2111 2902 2911 2970 2973 3015 3042", "to_the_nearest_spectators_Å": ["H12–H(l) 2.10", "H9–O(l) 2.15", "H13–O(l) 2.65"], "structure_Å": "C1 0.00 0.00 2.29; H2 -1.00 -0.16 1.88; H3 -0.03 -0.19 3.38; H4 0.30 1.05 2.11; N5 0.98 -0.92 1.67; C6 2.29 -0.74 2.34; H7 2.62 0.31 2.22; H8 2.19 -0.97 3.41; H9 3.04 -1.40 1.89; Si10 0.34 -2.70 1.50; H11 1.20 -3.40 2.52; H12 -0.98 -2.55 2.21; H13 -0.26 -4.25 0.58; Si(s) 1.20 -0.82 -0.30; Nb(s) 0.35 -3.43 -0.99; H(l) -3.06 -2.74 2.16; O(l) 3.72 -3.30 1.15; O(l) 0.37 -6.77 1.11"}, "doubts": ["Some of these results are doubtful; see the notes after them."], "notes_on_the_results": {"doubts": ["In rev-vdW-DF2 1 of 6 starts of SiH3N(CH3)2* didn't stay as they were. The lowest of those became SiH2N(CH3)2* + H*, 0.20 eV below the given state, which may be short-lived.", "In rev-vdW-DF2 2 of 3 starts of SiH3N(CH3)2* on the clean face didn't stay as they were. The lowest of those became SiH2N(CH3)2* + H*, 0.33 eV below the given state, which may be short-lived.", "On PET-MAD 14 of 112 starts of SiH3N(CH3)2* on the clean face broke up, so it may split as it lands. Its state is only the lowest that stayed whole."]}, "run_times": ["a search for a fragment's layers with the learned potential PET-MAD (197 atoms): 9,747 s on 16 vCPUs (AMD EPYC).", "anneals by molecular dynamics, and relaxations with a learned potential, and not DFT (117 atoms): 45 s on one shared H100.", "relaxations with a learned potential, and not DFT, 2 runs (117 to 130 atoms): 1 to 2 s each on one shared H100.", "rev-vdW-DF2 relaxation of a slab in our DFT code, 11 runs (117 to 130 atoms): 162 to 767 s each on 16 vCPUs (AMD EPYC, Intel Xeon).", "rev-vdW-DF2 single point on a slab in our DFT code, with a search for lower electronic states, 7 runs (117 to 130 atoms): 43 to 683 s each on 16 vCPUs (AMD EPYC, Intel Xeon).", "a search for a fragment's poses with the learned potential PET-MAD (100 atoms): 944 s on 16 vCPUs (AMD EPYC).", "a search for a fragment's poses among spectators with the learned potential PET-MAD (130 atoms): 1,370 s on 16 vCPUs (Intel Xeon).", "r²SCAN+rVV10 single point on a slab in our DFT code, with a search for lower electronic states, 4 runs (117 to 130 atoms): 159 to 595 s each on 16 vCPUs (AMD EPYC, Intel Xeon).", "optB88-vdW single point on a slab in our DFT code, with a search for lower electronic states, 4 runs (117 to 130 atoms): 66 to 134 s each on 16 vCPUs (AMD EPYC, Intel Xeon).", "RPBE single point on a slab in our DFT code, with a search for lower electronic states, 4 runs (117 to 130 atoms): 53 to 94 s each on 16 vCPUs (AMD EPYC, Intel Xeon).", "rev-vdW-DF2 force constants of an adsorbate by finite differences in our DFT code, 3 runs (130 atoms): 310 to 1,310 s each on 16 vCPUs (AMD EPYC, Intel Xeon).", "rev-vdW-DF2 relaxation with a molecule's height held in our DFT code, with the learned potential PET-MAD choosing the steps, 2 runs (130 atoms): 300 to 741 s each on 16 vCPUs (AMD EPYC, Intel Xeon)."]}